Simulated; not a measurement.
{"formula": "PrCo4B", "space_group": "P6/mmm", "property": "plasma frequency and Fermi velocity", "method": {"name": "r²SCAN", "program": "Our DFT code and BoltzTraP2 26.3.1", "known_error": "In our tests on 28 metals, its plasma frequencies missed the measured ones by 13% in the median and were mostly too high, most of all in the magnets Fe and FeSn, at 1.7 and 2.6 times the measured."}, "notes": ["BoltzTraP2 interpolated the bands from 1546 irreducible k-points. The sums over the Fermi surface are at 300 K, without spin–orbit coupling. The plasma frequency is Drude's, unscreened. All electrons are taken to have one mean free path λ, which isn't calculated. Correlations that make electrons heavier are left out.", "These are the figures of the magnetic order that is given, and can change much with that order.", "The remaining notes are on the crystal's structure and ground state.", "Pr is calculated as trivalent, with its 4f electrons held in the core, so their moment and levels are left out. Its PAW file is pslibrary's, regenerated with an added f projector that was set by agreement with VASP.", "r²SCAN puts the magnetic metals Cr, Fe and Co too low in energy beside many of their compounds, so one that has been made can seem unstable, most of all where that element is among its competing phases.", "r²SCAN can give a metal moments that are too large, or that the real one lacks, and can choose the wrong order."], "caution": "The crystal's structure or ground state is in some doubt; see the notes after the results.", "structure": {"cell": {"a": 5.135, "c": 6.781}, "sites": [["Pr", "1a", 0, 0, 0], ["Pr", "1b", 0, 0, 0.5], ["Co", "2c", "1/3", "2/3", 0], ["Co", "6i", 0.5, 0, 0.2875], ["B", "2d", "1/3", "2/3", 0.5]], "relaxed_in": "r²SCAN", "starting_structure": "a measured one from the Crystallography Open Database"}, "values": {"plasma_frequency_eV": 3.07, "rms_fermi_velocity_1e5_m_per_s": 3.17, "resistivity_times_mean_free_path_1e-16_ohm_m2": 19.0, "lowest_plasma_frequency_eV": 2.68, "highest_plasma_frequency_eV": 3.74, "resistivity_times_mean_free_path_along_best_axis_1e-16_ohm_m2": 16.8, "resistivity_times_mean_free_path_along_worst_axis_1e-16_ohm_m2": 20.3, "spin_polarisation_of_current_percent": 36}, "ground_state": {"method": "r²SCAN", "program": "our DFT code", "energy_above_hull_meV_per_atom": 94, "magnetic_order_without_4f_moments": "ferromagnetic", "kind_of_order_is_decided_in_this_method": false}, "notes_on_the_results": {"notes": ["The plasma frequency is 2.68 eV in the ab plane and 3.74 along c, with a root mean square of 3.07.", "The resistivity times λ is 20.3 × 10⁻¹⁶ Ω m² in the ab plane and 16.8 along c, with a harmonic mean of 19.0.", "The mean plasma frequency is 2.54 eV for the majority spin and 1.73 eV for the minority spin, which add in squares. In these sums the two spins have 0.16 and 0.30 states per eV and atom, with root-mean-square velocities of 4.39 and 2.22 × 10⁵ m/s. With one relaxation time, the current's spin polarisation is 36%, in favour of the majority spin.", "The remaining notes are on the crystal's structure and ground state.", "The magnetic order is undecided, since no other order was obtained on this structure.", "A distortion to a lower symmetry strains the crystal by up to 1.4% and shifts atoms by up to 0.03 Å, which is averaged out in the structure that is given."]}, "run_times": {"this_property": ["Our DFT code, r²SCAN single point with band energies, 11 runs (12 atoms, 800 k-points, spin-polarised): from 34 s (bands at 298 k-points) to 65 s (bands at 387 k-points) on 16 vCPUs (AMD EPYC), summing to 9.2 min.", "BoltzTraP2, band interpolation and Boltzmann transport, 4 runs (12 atoms, 19 bands): from 8 s (90 irreducible k-points) to 17 s (1,546 irreducible k-points) on 4 vCPUs, summing to 43 s.", "Together these used 2.5 vCPU-hours."]}}